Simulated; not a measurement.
{"formula": "Cu2MgSnSe4", "space_group": "I-42m", "property": "orbital make-up of the electronic states", "method": {"name": "r²SCAN, with Löwdin's projections of the states", "program": "our DFT code", "known_error": "In our tests on 61 crystals, our DFT code and VASP agreed within 0.05 eV on a centre and 1 point on a share nine times in ten, but another choice of orbitals often changes a share by 10 to 60% of itself, and typically moves a centre by 0.1 eV, or by 0.3 for an early metal's d and 0.7 for a metal's p."}, "notes": ["Our DFT code projects the states on free atoms' orbitals, made orthogonal by Löwdin's method, and our own script averages over energy, so counts and shares are approximate.", "A shell's centre is the mean energy of the middle 80% of its filled states, over all its element's atoms, and its marks are the means around their 10% and 90% points. Its count includes its share of the bonds, so a formally empty shell has one too.", "Energies are from the valence-band top, and states are counted down to −12 eV, or −17 for Sn 5s, Sn 5p and Se 4p. A shell may have gaps between its marks, so its centre is a mean and needn't be a level. Weight in a distant band can pull a mark far out, and the centre too.", "The shares of the highest filled and the lowest empty state are means over any states that are degenerate with them. Those within 0.3 eV can differ, since a flatter band nearby can outweigh that state.", "The rest of the states lies in shells that aren't named, such as most elements' outer s, or in no orbital, as between the atoms. At the lowest empty state it is so large that the named shells are a poor description. Most metals' empty p shells aren't projected on, so their neighbours' counts and shares take in part of that weight.", "These states are calculated without spin–orbit coupling, which would split Se 4p and Sn 5p, and could mix or swap the make-up of the band edges.", "The remaining notes are on the crystal's structure and ground state.", "The ground state's two gaps alone don't show whether spin–orbit coupling has inverted the bands.", "r²SCAN puts Cu's and Ag's filled d levels too high, so such a compound's gap is typically 0.6 to 1.1 eV too narrow, and can close."], "caution": "Some of these results are doubtful; see the notes after them.", "values": {"filled_shells": {"Cu 3d": {"electrons_per_atom": 9.8, "centre_eV": -1.76, "lower_mark_eV": -3.5, "upper_mark_eV": -0.7}, "Sn 5s": {"electrons_per_atom": 1.3, "centre_eV": -8.57, "lower_mark_eV": -14.2, "upper_mark_eV": -4.9}, "Sn 5p": {"electrons_per_atom": 2.0, "centre_eV": null, "lower_mark_eV": null, "upper_mark_eV": -1.9}, "Se 4p": {"electrons_per_atom": 4.8, "centre_eV": -3.57, "lower_mark_eV": -5.5, "upper_mark_eV": -0.9}}, "shares_within_0.3_eV_of_the_valence_band_top_percent": {"Cu 3d": 49, "Se 4p": 48, "Sn 5p": 1, "the rest": 3}, "shares_within_0.3_eV_of_the_conduction_band_bottom_percent": {"Se 4p": 39, "Sn 5s": 19, "Cu 3d": 8, "the rest": 34}, "shares_of_the_highest_filled_state_percent": {"Se 4p": 52, "Cu 3d": 47, "the rest": 2}, "shares_of_the_lowest_empty_state_percent": {"Se 4p": 30, "Sn 5s": 21, "Cu 3d": 3, "the rest": 46}}, "structure": {"cell": {"a": 5.799, "c": 11.425}, "sites": [["Cu", "4d", 0, 0.5, 0.25], ["Mg", "2a", 0, 0, 0], ["Sn", "2b", 0, 0, 0.5], ["Se", "8i", 0.2505, 0.2505, 0.1373]], "relaxed_in": "r²SCAN", "starting_structure": "a calculated one from the Open Quantum Materials Database"}, "ground_state": {"method": "r²SCAN", "program": "our DFT code", "energy_above_hull_meV_per_atom": 20, "magnetic_order": "none"}, "notes_on_the_results": {"notes": ["Part of Sn 5p lies far down, among the s bands, which pull its lower mark down to −13.6 eV, and can pull its centre too, which comes out at −5.73 eV, so neither is given as a value.", "At the conduction-band bottom the band is so light that few k-points lie near it, so the shares within 0.3 eV of it may be off by 10 points."]}, "run_times": {"this_property": ["Our DFT code, r²SCAN single point with density of states (8 atoms, 6×6×6 k-mesh, 11×11×11 k-mesh for the density of states): 20 s on 16 vCPUs (AMD EPYC)."]}}